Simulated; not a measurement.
{"formula": "Mg14NiMnO16", "space_group": "Pmmm", "property": "dielectric response", "method": {"name": "r²SCAN+U (U = 2.4 eV on Ni and 1.7 eV on Mn) finite displacements for the vibrations and the Born charges, by forces and Berry phases, and HSE06 perturbation theory for the electronic permittivity, at 0 K, in its magnetic order", "program": "dft", "known_error": "In our tests of this method on magnetic insulators in which HSE06 gave a value, most of them with a U, the electronic permittivity was typically 5% from the measured one (12 crystals, whose mean errors reached 10%), and the static one typically 7% (15, many measured at room temperature, whose mean errors reached 21%)."}, "notes": ["Perturbation theory here doesn't take r²SCAN with spin, so the electronic permittivity is HSE06's, on the same structure.", "But for a few atoms, the crystal's cell is nearly 16 copies of a smaller one. The smaller cell's bands and phonon branches are folded into this one's zone, so a gap may be direct, or a state or mode lie at Γ, only by that folding.", "The indices and the reflectance, at normal incidence, hold well below the gap and above the vibrations, and the polarisability is by Clausius and Mossotti's relation. A single permittivity is a mean over directions, and the single index and the reflectance follow from the mean electronic permittivity. The principal indices are listed lowest first, and the birefringence is their spread.", "Tensors have x along a and y in the plane of a and b, and a Born tensor is that of the atom at its site's listed position, with a row for each direction of the field. An element's sites are numbered in the structure's order.", "The listed frequencies are harmonic, at Γ and transverse, with each degenerate set given once. Stability away from Γ wasn't calculated.", "The remaining notes are on the crystal's structure and ground state.", "In our tests on oxides, the gap in r²SCAN with a U missed measured ones by 0.5 eV on average, and was about as often too wide as too narrow.", "r²SCAN+U can choose the wrong magnetic order, or give one to a crystal that really has none."], "caution": "The crystal's structure or ground state is in some doubt; see the notes after the results.", "values": {"static_permittivity": 10.3, "electronic_permittivity": 3.23, "ionic_permittivity": 7.11, "refractive_index": 1.8, "principal_refractive_indices": [1.777, 1.797, 1.814], "birefringence": 0.037, "reflectance_below_the_gap": 0.081, "electronic_polarisability_Å3_per_formula_unit": 30.6, "static_permittivity_tensor": [[10.3, 0, 0], [0, 10.5, 0], [0, 0, 10.2]], "electronic_permittivity_tensor": [[3.23, 0, 0], [0, 3.29, 0], [0, 0, 3.16]], "born_charges_e": [{"site": "Mg1", "mean": 2.05, "tensor": [[1.98, 0, 0], [0, 1.98, 0], [0, 0, 2.19]]}, {"site": "Mg2", "mean": 2.02, "tensor": [[1.97, 0, 0], [0, 1.98, 0], [0, 0, 2.11]]}, {"site": "Mg3", "mean": 2.01, "tensor": [[1.99, 0, 0], [0, 1.99, 0], [0, 0, 2.05]]}, {"site": "Mg4", "mean": 1.98, "tensor": [[2.02, 0, 0], [0, 2.03, 0], [0, 0, 1.91]]}, {"site": "Mg5", "mean": 2.0, "tensor": [[2.01, 0, 0], [0, 1.98, 0], [0, 0, 2.0]]}, {"site": "Mg6", "mean": 2.0, "tensor": [[2.0, 0, 0], [0, 1.98, 0], [0, 0, 2.0]]}, {"site": "Mg7", "mean": 2.0, "tensor": [[1.98, 0, 0], [0, 2.01, -0.03], [0, -0.02, 2.0]]}, {"site": "Ni", "mean": 1.9, "tensor": [[1.97, 0, 0], [0, 1.96, 0], [0, 0, 1.76]]}, {"site": "Mn", "mean": 2.27, "tensor": [[2.34, 0, 0], [0, 2.31, 0], [0, 0, 2.15]]}, {"site": "O1", "mean": -2.03, "tensor": [[-1.99, 0, 0], [0, -1.98, 0], [0, 0, -2.11]]}, {"site": "O2", "mean": -1.97, "tensor": [[-2.52, 0, 0], [0, -1.72, 0], [0, 0, -1.67]]}, {"site": "O3", "mean": -2.02, "tensor": [[-1.99, 0, 0], [0, -1.98, 0], [0, 0, -2.09]]}, {"site": "O4", "mean": -2.1, "tensor": [[-2.56, 0, 0], [0, -1.95, 0], [0, 0, -1.8]]}, {"site": "O5", "mean": -2.02, "tensor": [[-1.98, 0, 0], [0, -1.99, 0], [0, 0, -2.1]]}, {"site": "O6", "mean": -2.03, "tensor": [[-1.83, 0, 0], [0, -2.53, 0], [0, 0, -1.72]]}, {"site": "O7", "mean": -1.99, "tensor": [[-1.88, 0, 0], [0, -1.86, 0], [0, 0, -2.23]]}, {"site": "O8", "mean": -2.05, "tensor": [[-1.94, 0, 0], [0, -1.96, 0], [0, 0, -2.24]]}, {"site": "O9", "mean": -1.98, "tensor": [[-1.98, 0, 0], [0, -1.98, 0.01], [0, 0, -1.98]]}], "infrared_active_frequencies_cm-1": [176, 176, 182, 185, 225, 227, 246, 263, 263, 264, 286, 286, 286, 293, 314, 325, 328, 332, 347, 348, 354, 359, 363, 388, 389, 391, 395, 400, 406, 410, 411, 413, 413, 416, 418, 424, 436, 436, 438, 444, 447, 453, 458, 467, 488, 494, 501, 511, 540, 542, 546, 561, 573, 602, 609], "permittivity_that_each_adds": [0.01, 0.01, 0.0, 0.0, 0.04, 0.02, 0.0, 0.0, 0.0, 0.0, 0.0, 0.0, 0.0, 0.01, 0.05, 0.12, 0.08, 0.03, 0.04, 0.04, 0.1, 0.0, 0.21, 2.21, 1.62, 0.33, 1.81, 0.02, 0.0, 0.02, 0.04, 0.03, 0.06, 0.0, 0.01, 0.02, 0.0, 0.0, 0.0, 0.0, 0.02, 0.02, 0.01, 0.01, 0.0, 0.02, 0.02, 0.03, 0.02, 0.01, 0.01, 0.0, 0.0, 0.01, 0.0], "other_optical_frequencies_cm-1": [213, 213, 214, 214, 260, 261, 315, 315, 322, 322, 323, 339, 340, 359, 372, 373, 373, 374, 382, 399, 410, 410, 414, 415, 416, 445, 447, 450, 453, 455, 489, 493, 494, 496, 582, 595, 619, 630], "highest_polar_longitudinal_frequency_cm-1": 709}, "structure": {"cell": {"a": 4.22, "b": 8.442, "c": 8.441}, "sites": [["Mg", "1a", 0, 0, 0], ["Mg", "1e", 0, 0.5, 0], ["Mg", "2o", 0.5, 0.2495, 0], ["Mg", "2p", 0.5, 0.2467, 0.5], ["Mg", "2s", 0.5, 0, 0.2511], ["Mg", "2t", 0.5, 0.5, 0.2481], ["Mg", "4u", 0, 0.2483, 0.2497], ["Ni", "1c", 0, 0, 0.5], ["Mn", "1g", 0, 0.5, 0.5], ["O", "1b", 0.5, 0, 0], ["O", "1d", 0.5, 0, 0.5], ["O", "1f", 0.5, 0.5, 0], ["O", "1h", 0.5, 0.5, 0.5], ["O", "2m", 0, 0.2488, 0], ["O", "2n", 0, 0.2444, 0.5], ["O", "2q", 0, 0, 0.248], ["O", "2r", 0, 0.5, 0.2431], ["O", "4v", 0.5, 0.25, 0.2508]], "relaxed_in": "r²SCAN+U (U = 2.4 eV on Ni and 1.7 eV on Mn)", "starting_structure": "a calculated one from the Materials Project"}, "ground_state": {"method": "r²SCAN+U", "program": "dft", "energy_above_hull_meV_per_atom": 7, "magnetic_order": "antiferromagnetic"}, "notes_on_the_results": {"notes": ["Of the 7.11 that the ions add to the mean permittivity, 2.21 comes from the vibration at 388 cm⁻¹ (kinetic energy 59% O and 40% Mg), 1.81 from that at 395 cm⁻¹ (62% O and 37% Mg) and 1.62 from that at 389 cm⁻¹ (52% O and 46% Mg). The lowest vibration that adds 0.1 or more is at 325 cm⁻¹ (72% Mg and 27% O), and adds 0.12. The polar vibrations' mean frequency, weighted by what each adds and taken over inverse squares, is 387 cm⁻¹.", "The lowest optical vibration's kinetic energy is 54% Mn, 18% Mg, 16% O and 13% Ni, and the highest one's 73% O and 27% Mg.", "The structure's symmetry forbids piezoelectricity.", "For comparison, the crystal was relaxed again and calculated wholly in PBEsol, with a U of 3.9 eV on Mn and 6.2 eV on Ni. Its volume there is 0.6% larger. Its gap on the k-mesh is then 2.82 eV. That gives a mean electronic permittivity of 3.56 and a static one of 11.0, with the lowest vibration at 170 cm⁻¹. That relaxation, and any run in PBEsol with phonons or Berry phases, count in this record's times, but not in its values.", "The remaining notes are on the crystal's structure and ground state.", "The lowest calculated mixture of competing phases rests on the fitted energy of Ni, with which that metal's compounds are usually off by 0.1 eV for each of its atoms, and seldom by over 0.3. Alloys and other metal-rich compounds of Ni are left out in r²SCAN+U, and one of them might lower the mixture."]}, "run_times": {"this_property": ["r²SCAN+U finite-difference Γ-point phonons with their ground state (64 atoms, 36 k-points, spin-polarised): 36 min on 16 vCPUs (Intel Xeon).", "r²SCAN+U single point with Berry-phase polarisation, 49 runs (64 atoms, 4×4×4 k-mesh, spin-polarised): 25 s to 7.8 min each on 16 vCPUs, summing to 2.2 h.", "HSE06 single point (64 atoms, 3×3×3 k-mesh, spin-polarised): 3.2 min on 16 vCPUs (Intel Xeon).", "HSE06 DFPT permittivity and Born charges with their ground state (64 atoms, 3×3×3 k-mesh, further k-points of its own for the field's response, spin-polarised): 30 min on 32 vCPUs (Intel Xeon).", "PBEsol+U single point, 2 runs (64 atoms, spin-polarised): 13 s (3×3×3 k-mesh) and 23 s (96 k-points) on 16 vCPUs.", "PBEsol+U relaxation (64 atoms, 3×3×3 k-mesh, spin-polarised, 5 steps): 28 s on 16 vCPUs (Intel Xeon).", "PBEsol+U single point with band energies, 2 runs (64 atoms, 96 k-points, spin-polarised): 54 s (bands at 19 k-points) and 84 s (bands at 42 k-points) on 16 vCPUs (Intel Xeon).", "PBEsol+U DFPT Γ-point phonons, permittivity and Born charges with their ground state (64 atoms, 36 k-points, further k-points of its own for the field's response, spin-polarised): 28 min on 16 vCPUs (Intel Xeon).", "Together these used 70 vCPU-hours."]}}